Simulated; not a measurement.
{"formula": "In3Ga13", "space_group": "Pmm2", "property": "orbital make-up of the electronic states", "method": {"name": "r²SCAN, with Löwdin's projections of the states", "program": "our DFT code", "known_error": "In our tests on 61 crystals, our DFT code and VASP agreed within 0.05 eV on a centre and 1 point on a share nine times in ten, but another choice of orbitals often changes a share by 10 to 60% of itself, and typically moves a centre by 0.1 eV, or by 0.3 for an early metal's d and 0.7 for a metal's p."}, "notes": ["Our DFT code projects the states on free atoms' orbitals, made orthogonal by Löwdin's method, and our own script averages over energy, so counts and shares are approximate.", "A shell's centre is the mean energy of the middle 80% of its filled states, over all its element's atoms, and its marks are the means around their 10% and 90% points. Its count includes its share of the bonds, so a formally empty shell has one too.", "Energies are from the Fermi level, and states are counted down to −17 eV. A shell may have gaps between its marks, so its centre is a mean and needn't be a level. Weight in a distant band can pull a mark far out, and the centre too.", "Densities of states are of both spins, and are converged to about 5%, except beside narrow peaks and in dips. Those at the Fermi level are averaged over about 0.1 eV, so beside a steep edge they take in its tail.", "The rest of the states lies in shells that aren't named, such as most elements' outer s, or in no orbital, as between the atoms.", "These states are calculated without spin–orbit coupling, which would split In 5p."], "values": {"filled_shells": {"In 5s": {"electrons_per_atom": 1.2, "centre_eV": -4.62, "lower_mark_eV": -8.9, "upper_mark_eV": -1.0}, "In 5p": {"electrons_per_atom": 1.6, "centre_eV": -4.09, "lower_mark_eV": -9.2, "upper_mark_eV": -0.7}, "Ga 4s": {"electrons_per_atom": 1.2, "centre_eV": -5.63, "lower_mark_eV": -9.9, "upper_mark_eV": -1.4}, "Ga 4p": {"electrons_per_atom": 1.9, "centre_eV": -3.96, "lower_mark_eV": -8.9, "upper_mark_eV": -0.7}}, "states_at_the_fermi_level_per_eV_per_atom": 0.37, "mean_states_per_eV_per_atom_in_ranges_from_the_fermi_level": {"−1.5 to 0 eV": 0.38, "−0.3 to 0 eV": 0.39, "0 to 0.3 eV": 0.36, "0 to 1.5 eV": 0.38}, "shares_at_the_fermi_level_percent": {"Ga 4p": 61, "Ga 4s": 20, "In 5p": 11, "In 5s": 6, "the rest": 2}, "states_at_the_fermi_level_per_eV_per_atom_of_its_element": {"In 5s": 0.11, "In 5p": 0.23, "Ga 4s": 0.091, "Ga 4p": 0.28}}, "structure": {"cell": {"a": 5.672, "b": 7.981, "c": 7.032}, "sites": [["In", "1a", 0, 0, 0], ["In", "2h", 0.5, 0.2581, 0.1802], ["Ga", "1a", 0, 0, 0.4424], ["Ga", "1c", 0.5, 0, 0.4718], ["Ga", "1c", 0.5, 0, 0.8921], ["Ga", "2f", 0.2411, 0.5, 0.9236], ["Ga", "2f", 0.2648, 0.5, 0.4769], ["Ga", "2g", 0, 0.3068, 0.2334], ["Ga", "4i", 0.2366, 0.2271, 0.6904]], "relaxed_in": "r²SCAN", "starting_structure": "a calculated one from the Alexandria database"}, "ground_state": {"method": "r²SCAN", "program": "our DFT code", "energy_above_hull_meV_per_atom": 89, "magnetic_order": "none"}, "notes_on_the_results": {"notes": ["Within 1.5 eV of the Fermi level the density of states, per eV and atom and averaged over about 0.1 eV, is highest (0.43) at the upper end of that range. Within 1.5 eV of the Fermi level it is lowest (0.34) at −0.45 eV.", "The remaining notes are on the crystal's structure and ground state.", "The crystal's relaxation began in space group Pm with 16 atoms in the primitive cell, and ended within 0.03 Å of the higher symmetry of space group Pmm2."]}, "run_times": {"this_property": ["Our DFT code, r²SCAN single point with density of states (16 atoms, 150 k-points, 1,080-point k-mesh for the density of states): 3.3 min on 16 vCPUs (Intel Xeon)."]}}